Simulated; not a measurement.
{"formula": "CaAgIn5", "space_group": "P4/mmm", "property": "orbital make-up of the electronic states", "method": {"name": "r²SCAN, with Löwdin's projections of the states", "program": "our DFT code", "known_error": "In our tests on 61 crystals, our DFT code and VASP agreed within 0.05 eV on a centre and 1 point on a share nine times in ten, but another choice of orbitals often changes a share by 10 to 60% of itself, and typically moves a centre by 0.1 eV, or by 0.3 for an early metal's d and 0.7 for a metal's p."}, "notes": ["Our DFT code projects the states on free atoms' orbitals, made orthogonal by Löwdin's method, and our own script averages over energy, so counts and shares are approximate.", "A shell's centre is the mean energy of the middle 80% of its filled states, over all its element's atoms, and its marks are the means around their 10% and 90% points. Its count includes its share of the bonds, so a formally empty shell has one too.", "Energies are from the Fermi level, and states are counted down to −12 eV, or −17 for In 5s and In 5p. A shell may have gaps between its marks, so its centre is a mean and needn't be a level. Weight in a distant band can pull a mark far out, and the centre too.", "Densities of states are of both spins, and are converged to about 5%, except beside narrow peaks and in dips. Those at the Fermi level are averaged over about 0.1 eV, so beside a steep edge they take in its tail.", "The rest of the states lies in shells that aren't named, such as most elements' outer s, or in no orbital, as between the atoms. Most metals' empty p shells aren't projected on, so their neighbours' counts and shares take in part of that weight.", "The empty d shell of Ca is projected on for the shares, and not for the counts.", "The d shell of Ca is wide enough to take in part of the neighbours' states, so its weight at the Fermi level can be too high.", "These states are calculated without spin–orbit coupling, which would split In 5p."], "values": {"filled_shells": {"Ag 4d": {"electrons_per_atom": 9.7, "centre_eV": -5.69, "lower_mark_eV": -6.4, "upper_mark_eV": -4.7}, "In 5s": {"electrons_per_atom": 1.3, "centre_eV": -5.33, "lower_mark_eV": -8.2, "upper_mark_eV": -1.5}, "In 5p": {"electrons_per_atom": 2.1, "centre_eV": -3.05, "lower_mark_eV": -7.1, "upper_mark_eV": -0.6}}, "states_at_the_fermi_level_per_eV_per_atom": 0.45, "mean_states_per_eV_per_atom_in_ranges_from_the_fermi_level": {"−1.5 to 0 eV": 0.39, "−0.3 to 0 eV": 0.38, "0 to 0.3 eV": 0.39, "0 to 1.5 eV": 0.4}, "shares_at_the_fermi_level_percent": {"In 5p": 62, "In 5s": 19, "Ca 3d": 12, "Ag 4d": 3, "the rest": 4}, "states_at_the_fermi_level_per_eV_per_atom_of_its_element": {"Ca 3d": 0.36, "Ag 4d": 0.095, "In 5s": 0.12, "In 5p": 0.39}}, "structure": {"cell": {"a": 4.834, "c": 7.504}, "sites": [["Ca", "1a", 0, 0, 0], ["Ag", "1b", 0, 0, 0.5], ["In", "1c", 0.5, 0.5, 0], ["In", "4i", 0, 0.5, 0.2919]], "relaxed_in": "r²SCAN", "starting_structure": "a calculated one from the Alexandria database"}, "ground_state": {"method": "r²SCAN", "program": "our DFT code", "energy_above_hull_meV_per_atom": 26, "magnetic_order": "none"}, "notes_on_the_results": {"notes": ["Within 1.5 eV of the Fermi level the density of states, per eV and atom and averaged over about 0.1 eV, is highest (0.45) at the Fermi level. Within 1.5 eV of the Fermi level it is lowest (0.35) at +1.20 eV."]}, "run_times": {"this_property": ["Our DFT code, r²SCAN single point with density of states, 2 runs (7 atoms, 320 k-points, 1,764-point k-mesh for the density of states): 39 to 46 s each on 4 vCPUs (AMD EPYC).", "Of these, the runs added for the analysis of the shells (methods run: r²SCAN) used 3.1 vCPU-minutes.", "Of these, the runs added for the analysis of the Fermi level (methods run: r²SCAN) used 2.6 vCPU-minutes.", "A calculation may also rest on runs that weren't added for it."]}}